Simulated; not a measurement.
{"material": "AlN with Sr on 12.5% of the cation sites and Zr on 12.5% of the cation sites, stress-free", "wanted": "its permittivity, stiffness and piezoelectric constants", "series": ["AlN with 6 X on cation sites and 6 Zr on cation sites, in a cell of 48 formula units, stress-free: the element X changes", "AlN with 6 Sr on cation sites and 6 X on cation sites, in a cell of 48 formula units, stress-free: the element X changes", "AlN with n Sr on cation sites and n Zr on cation sites, in a cell of 48 formula units, stress-free: the number n changes"], "method": "Plane-wave PAW DFT in our DFT code, at 0 K, in a neutral periodic cell of 48 formula units, Al36Sr6Zr6N48, with a smooth cutoff centred at 570 eV (510 in HSE06). Structures were searched with the learned potential PET-MAD, and relaxed on the forces of r²SCAN+rVV10. The cations are in one fixed quasi-random arrangement. The cell's a and c are relaxed, and it keeps its hexagonal shape. Values in r²SCAN, PBEsol, LDA and HSE06 are each relaxed again in that functional, on its own lattice. Gaps are between the last filled and the first empty level on four k-points that include Γ, after a search for lower electronic states. Optical permittivities and Born charges are by perturbation theory, on k-points that our DFT code refines. The ions' harmonic response, the stiffness and the Berry phases are by finite differences on the k-point (¼, ¼, ¼), and in HSE06 on those four points.", "definitions": "Permittivities are relative and at fixed strain, stiffnesses are at fixed field, and piezoelectric constants are the proper ones. All are those of one domain, with no part from moving walls, hopping defects or a change of phase. Axis 3 is c, from a cation to the anion that it bonds along c, and the tensors are averaged about it. d33f = e33/C33 and e31f = e31 − e33·C13/C33 are a clamped film's, kt² = e33²/(e33² + ε₀·ε33·C33), and the sound speed is the longitudinal one at open circuit. The effective polar frequency is that at which one vibration with all the Born charges' strength would give the ions' part of the permittivity. The shifts are means along axis 3, for a field or a strain along it, and linearity is tested only there. Coordinations are Hoppe's effective ones.", "known_errors": ["Mean errors of r²SCAN+rVV10 against measurements at room temperature, with marks that were set beforehand: undoped wurtzites' stiffness, 5% on 15 values (mark 10%); undoped wurtzites' piezoelectric constants, 17% on 6 values (mark 20%); undoped wurtzites' static permittivity, 8% on 5 values (mark 15%); AlScN's stiffness, 5% on 14 values (mark 10%) and 8% on 6 changes with doping (mark 50%); AlScN's piezoelectric constants e, 10% on 11 values (mark 20%) and 22% on 2 changes with doping (mark 50%); AlScN's piezoelectric constants d, 13% on 7 values (mark 30%); d33 in wurtzite alloys other than AlScN, 57% on 4 values (mark 30%), which misses; their gain in d33, 37% on 6 changes with doping (mark 50%); AlN alloys' coupling, 36% on 7 values (mark 30%) and 65% on 2 changes with doping (mark 50%), which misses; AlN alloys' sound speed, 6% on 5 values (mark 7%) and 20% on 3 changes with doping (mark 50%); AlN alloys' static permittivity, 19% on 8 values (mark 20%); wurtzites' optical permittivity, 12% on 11 values (mark 10%) and 37% on 5 changes with doping (mark 50%), which misses.", "For AlN and its alloys alone, the sizes were off by these amounts: static permittivity −35 to +15% (9 values); constants e −13 to +24% (14 values); constants d −22 to +28% (9 values); coupling −4 to +94% (7 values); stiffness −16 to +14% (19 values); optical permittivity −6 to −3% (3 values).", "Most alloys' measured values are films' or resonators', and laboratories differ by up to about half, so that error may not all be the method's. Strained films, GaN's piezoelectric constants and hosts other than AlN, GaN and ZnO weren't checked against measurements.", "Against denser k-meshes, in three alloys, the semilocal permittivities, stiffnesses and e33 moved by 0.2% at most, and the shears' e by under 2%.", "In 8 polar cells VASP, along our DFT code's patterns of shifts, differed on average by 12.6% in the ions' part of ε33, 1.2% in e33 and 0.3% in C33.", "In 12 nitride alloys, the standard deviation between two or three quasi-random arrangements was 0 to 8% in e33, 1 to 12% in d33f and 0 to 5% in ε33."], "phases": {"wurtzite": {"static_permittivity_33": {"r²SCAN+rVV10": 12.26, "r²SCAN": 12.35, "PBEsol": 13.04, "LDA": 12.79, "HSE06": 12.2}, "static_permittivity_11": {"r²SCAN+rVV10": 10.34, "r²SCAN": 10.37, "PBEsol": 11.03, "LDA": 10.85, "HSE06": 10.17}, "optical_permittivity_33": {"r²SCAN+rVV10": 5.21, "r²SCAN": 5.17, "PBEsol": 5.76, "LDA": 5.7, "HSE06": 4.95}, "optical_permittivity_11": {"r²SCAN+rVV10": 5.06, "r²SCAN": 5.03, "PBEsol": 5.57, "LDA": 5.51, "HSE06": 4.81}, "e33_C_per_m2": {"r²SCAN+rVV10": 1.38, "r²SCAN": 1.3, "PBEsol": 1.49, "LDA": 1.58, "HSE06": 1.37}, "e31_C_per_m2": {"r²SCAN+rVV10": -0.61, "r²SCAN": -0.58, "PBEsol": -0.63, "LDA": -0.67, "HSE06": -0.6}, "e15_C_per_m2": {"r²SCAN+rVV10": -0.35, "r²SCAN": -0.33, "PBEsol": -0.37, "LDA": -0.39, "HSE06": -0.33}, "d33_pm_per_V": {"r²SCAN+rVV10": 8.5, "r²SCAN": 8.0, "PBEsol": 10.3, "LDA": 10.6, "HSE06": 8.5}, "d31_pm_per_V": {"r²SCAN+rVV10": -3.8, "r²SCAN": -3.6, "PBEsol": -4.5, "LDA": -4.7, "HSE06": -3.8}, "d15_pm_per_V": {"r²SCAN+rVV10": -4.5, "r²SCAN": -4.2, "PBEsol": -5.0, "LDA": -5.1, "HSE06": -4.1}, "d33f_pm_per_V": {"r²SCAN+rVV10": 5.34, "r²SCAN": 5.06, "PBEsol": 6.26, "LDA": 6.37, "HSE06": 5.35}, "e31f_C_per_m2": {"r²SCAN+rVV10": -1.18, "r²SCAN": -1.11, "PBEsol": -1.29, "LDA": -1.39, "HSE06": -1.17}, "thickness_coupling_kt2_percent": {"r²SCAN+rVV10": 6.4, "r²SCAN": 5.7, "PBEsol": 7.5, "LDA": 8.2, "HSE06": 6.3}, "C33_GPa": {"r²SCAN+rVV10": 258, "r²SCAN": 257, "PBEsol": 238, "LDA": 248, "HSE06": 255}, "C11_GPa": {"r²SCAN+rVV10": 276, "r²SCAN": 275, "PBEsol": 260, "LDA": 272, "HSE06": 278}, "C12_GPa": {"r²SCAN+rVV10": 126, "r²SCAN": 124, "PBEsol": 122, "LDA": 129, "HSE06": 125}, "C13_GPa": {"r²SCAN+rVV10": 108, "r²SCAN": 106, "PBEsol": 106, "LDA": 113, "HSE06": 108}, "C44_GPa": {"r²SCAN+rVV10": 79, "r²SCAN": 80, "PBEsol": 74, "LDA": 76, "HSE06": 81}, "sound_speed_along_c_km_per_s": {"r²SCAN+rVV10": 8.39, "r²SCAN": 8.37, "PBEsol": 8.12, "LDA": 8.22, "HSE06": 8.35}, "gap_eV": {"r²SCAN+rVV10": 1.48, "r²SCAN": 1.5, "PBEsol": 1.2, "LDA": 1.15, "HSE06": 2.34}, "lattice_constants_A": {"r²SCAN+rVV10": [3.277, 5.166], "r²SCAN": [3.282, 5.177], "PBEsol": [3.281, 5.162], "LDA": [3.256, 5.118], "HSE06": [3.279, 5.161]}, "what_explains_them_in_r²SCAN+rVV10": {"c_over_a": 1.577, "mean_u": 0.386, "least_and_most_buckling_of_a_column_A": [0.18, 0.79], "volume_per_cation_site_A3": 24.02, "density_g_per_cm3": 3.912, "by_element": {"Al": {"coordination": 3.9, "bond_A": 1.91, "bader_charge_e": 2.48, "born_charge_11_33_e": [2.63, 2.73], "shift_against_N_pm_per_MV_per_cm": 0.29, "shift_against_N_pm_per_percent_of_strain": 0.67}, "Zr": {"coordination": 4.0, "bond_A": 2.076, "bader_charge_e": 2.27, "born_charge_11_33_e": [3.8, 4.05], "shift_against_N_pm_per_MV_per_cm": 0.41, "shift_against_N_pm_per_percent_of_strain": 1.86}, "Sr": {"coordination": 4.1, "bond_A": 2.397, "bader_charge_e": 1.41, "born_charge_11_33_e": [2.28, 2.29], "shift_against_N_pm_per_MV_per_cm": 0.39, "shift_against_N_pm_per_percent_of_strain": 2.16}, "N": {"coordination": 3.5, "bond_A": 1.931, "bader_charge_e": -2.32, "born_charge_11_33_e": [-2.73, -2.84]}}, "largest_shear_stress_that_the_held_shape_leaves_GPa": 2.2, "effective_polar_frequency_11_33_per_cm": [544, 491], "ions'_part_of_the_permittivity_33": {"linear": 7.05, "between fields of ±1 MV/cm": 7.05}, "with_the_ions_clamped": {"e33_C_per_m2": -0.54, "C33_GPa": 388}, "ions'_part_of_e33_C_per_m2": {"linear": 1.92, "between strains of ±0.5%": 1.91}}}}, "changes": {"from": "AlN, stress-free", "the wurtzite phase's static permittivity along c": {"r²SCAN+rVV10": 3.11, "r²SCAN": 3.18, "PBEsol": 3.25, "LDA": 3.26, "HSE06": 3.05, "methods_agree_on_the_sign": "yes"}, "the wurtzite phase's e33, in C/m²": {"r²SCAN+rVV10": -0.13, "r²SCAN": -0.16, "PBEsol": -0.1, "LDA": -0.06, "HSE06": -0.16, "methods_agree_on_the_sign": "yes"}, "the wurtzite phase's d33 with its plane clamped, in pm/V": {"r²SCAN+rVV10": 1.42, "r²SCAN": 1.25, "PBEsol": 1.78, "LDA": 1.94, "HSE06": 1.33, "methods_agree_on_the_sign": "yes"}, "the wurtzite phase's thickness coupling kt², in %": {"r²SCAN+rVV10": -0.4, "r²SCAN": -0.7, "PBEsol": -0.1, "LDA": 0.3, "HSE06": -0.8, "methods_agree_on_the_sign": "no"}, "the wurtzite phase's C33, in GPa": {"r²SCAN+rVV10": -126, "r²SCAN": -127, "PBEsol": -116, "LDA": -123, "HSE06": -126, "methods_agree_on_the_sign": "yes"}}, "r²SCAN+rVV10_structure_of_the_wurtzite_phase": {"cell_A": [[9.83, 0.0, 0.0], [0.0, 11.351, 0.0], [0.0, 0.0, 10.333]], "fractional_positions": {"Al": "0.9973 0.0007 0.9959; 0.1541 0.2582 0.0045; 0.9977 0.1615 0.2485; 0.1566 0.4116 0.2498; 0.9939 0.9997 0.5022; 0.1436 0.2622 0.4970; 0.9883 0.1697 0.7451; 0.1465 0.4153 0.7458; 0.9979 0.4995 0.9936; 0.9994 0.6727 0.2594; 0.1581 0.9281 0.2646; 0.9897 0.5031 0.5078; 0.1486 0.7553 0.5049; 0.9866 0.6644 0.7427; 0.1544 0.9090 0.7447; 0.3253 0.1807 0.2607; 0.5076 0.4106 0.2617; 0.5122 0.2523 0.4894; 0.3250 0.4915 0.0220; 0.5088 0.7358 0.0034; 0.5098 0.9282 0.2692; 0.5173 0.7504 0.4995; 0.5133 0.8958 0.7410; 0.8358 0.2510 0.9888; 0.6738 0.1574 0.2624; 0.6784 0.9952 0.5046; 0.8340 0.2453 0.5046; 0.6728 0.1634 0.7338; 0.8383 0.4160 0.7477; 0.6737 0.5007 0.0019; 0.8359 0.7489 0.9908; 0.8394 0.9244 0.2580; 0.6813 0.5029 0.5078; 0.8374 0.7544 0.5059; 0.6843 0.6684 0.7453; 0.8454 0.9132 0.7464", "Zr": "0.1451 0.7498 0.9998; 0.5073 0.2627 0.0162; 0.3311 0.6730 0.2390; 0.3226 0.4851 0.4812; 0.8437 0.4094 0.2475; 0.6775 0.6744 0.2443", "Sr": "0.3441 0.9936 0.9979; 0.3372 0.0120 0.4972; 0.3163 0.1576 0.7408; 0.5044 0.4079 0.7466; 0.3376 0.6788 0.7542; 0.6705 0.9981 0.9840", "N": "0.9999 0.0037 0.1870; 0.1509 0.2534 0.1911; 0.9939 0.1637 0.4348; 0.1282 0.4184 0.4275; 0.0004 0.0078 0.6877; 0.1205 0.2667 0.6766; 0.9973 0.1674 0.9375; 0.1606 0.4217 0.9436; 0.0109 0.5135 0.1824; 0.1518 0.7638 0.2027; 0.9917 0.6624 0.4415; 0.1324 0.9060 0.4383; 0.9930 0.5031 0.6927; 0.1263 0.7561 0.6841; 0.9820 0.6530 0.9307; 0.1410 0.9116 0.9309; 0.3330 0.0089 0.2413; 0.5096 0.2471 0.2193; 0.3234 0.2295 0.4357; 0.5273 0.4204 0.4446; 0.3337 0.9456 0.7181; 0.5215 0.2207 0.6591; 0.3262 0.2054 0.9678; 0.4987 0.4389 0.9817; 0.3313 0.4821 0.2169; 0.5056 0.7679 0.1906; 0.3320 0.6783 0.4460; 0.5360 0.9019 0.4420; 0.2953 0.4817 0.6664; 0.5434 0.7456 0.6711; 0.3316 0.6569 0.0073; 0.5094 0.8658 0.9144; 0.6726 0.9999 0.2168; 0.8314 0.2366 0.1817; 0.6782 0.1626 0.4419; 0.8342 0.4127 0.4466; 0.6806 0.9955 0.6959; 0.8309 0.2527 0.6881; 0.6723 0.2005 0.9153; 0.8363 0.4162 0.9477; 0.6662 0.4947 0.1923; 0.8512 0.7605 0.1848; 0.6812 0.6621 0.4398; 0.8379 0.9144 0.4444; 0.7022 0.5142 0.6861; 0.8367 0.7532 0.6891; 0.6757 0.6588 0.9532; 0.8653 0.8984 0.9282"}}, "run_times": ["one phase's search with PET-MAD, and its r²SCAN+rVV10 relaxations in our DFT code, 2 runs (96 atoms): 275 to 538 s each on 8 vCPUs (Intel Xeon).", "r²SCAN+rVV10 relaxations and responses to fields and strains, for 1 phase, in our DFT code (96 atoms): 1,653 s on 16 vCPUs (Intel Xeon).", "the phases relaxed again in r²SCAN, in our DFT code, with steps from PET-MAD (96 atoms): 82 s on 8 vCPUs (Intel Xeon).", "r²SCAN relaxations and responses to fields and strains, for 1 phase, in our DFT code (96 atoms): 1,388 s on 16 vCPUs (Intel Xeon).", "the phases relaxed again in PBEsol, in our DFT code, with steps from PET-MAD (96 atoms): 104 s on 8 vCPUs (Intel Xeon).", "PBEsol relaxations and responses to fields and strains, for 1 phase, in our DFT code (96 atoms): 404 s on 16 vCPUs (AMD EPYC).", "the phases relaxed again in LDA, in our DFT code, with steps from PET-MAD (96 atoms): 57 s on 8 vCPUs (Intel Xeon).", "LDA relaxations and responses to fields and strains, for 1 phase, in our DFT code (96 atoms): 279 s on 16 vCPUs (AMD EPYC).", "HSE06 relaxations and responses to fields and strains, for 1 phase, in our DFT code (96 atoms): 149 s on one H100."]}